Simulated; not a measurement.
{"formula": "K3Tl3ZrO8", "space_group": "R-3m", "property": "spin–orbit splittings at the band edges", "method": {"name": "r²SCAN with spin–orbit coupling", "program": "dft", "known_error": "In our tests on 11 semiconductors with no atom heavier than tellurium, r²SCAN's split-off energies were typically 5% under the measured ones (in Carrier and Wei, arXiv:cond-mat/0403409), while its gaps are usually too narrow, and its spin splittings have had only one test against measurement (Sakano et al., arXiv:1205.3005)."}, "notes": ["The bands, and so the gap, were made self-consistent with spin–orbit coupling, with no atom moved.", "The crystal has an inversion, which with time reversal keeps every level twofold, so no band's spins are split.", "Coordinates of k are in the reciprocal axes of the conventional cell.", "The remaining notes are on the crystal's structure and ground state.", "The gap in r²SCAN is typically 20 to 30% too narrow, by our tests."], "structure": {"cell": {"a": 6.751, "c": 18.828}, "sites": [["K", "9d", 0.5, 0, 0.5], ["Tl", "9e", 0.5, 0, 0], ["Zr", "3a", 0, 0, 0], ["O", "6c", 0, 0, 0.2717], ["O", "18h", 0.1533, 0.8467, 0.0612]], "relaxed_in": "r²SCAN", "starting_structure": "a calculated one from the Alexandria database"}, "values": {"r²SCAN_gap_without_the_coupling_eV": 1.36, "r²SCAN_gap_with_the_coupling_eV": 1.35, "valence_top_at": "zone-boundary point k = (0, 0, 1.5)", "conduction_bottom_at": "Γ", "valence_spin_splitting_meV": 0, "valence_spin_splitting_coefficient_α_eV_Å": 0, "conduction_spin_splitting_meV": 0, "conduction_spin_splitting_coefficient_α_eV_Å": 0}, "ground_state": {"method": "r²SCAN", "program": "dft", "energy_above_hull_meV_per_atom": 60, "magnetic_order": "none"}, "notes_on_the_results": {"notes": ["Without the coupling, the valence edge at the zone-boundary point k = (0, 0, 1.5) has three levels within 87 meV. With it, the second pair of levels there lies 76 meV lower than the first, and the third 112 meV lower. The closest fit to one threefold level has a split-off energy of 46 meV. That doesn't count as a value, since unrelated levels can fit so small an energy by chance.", "Without the coupling, the conduction edge isn't a threefold level that lies clear of the other bands, so it gets no split-off energy."]}, "run_times": {"this_property": ["r²SCAN+SOC single point with band energies (15 atoms, 50 k-points, with a search for the band edges over many further k-points): 13 s on 16 vCPUs (Intel Xeon)."]}}